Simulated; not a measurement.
{"material": "P4/mmm TaRu(101) on Pm-3m HoTl(100)", "family": "joints between two conductors", "design": {"substrate": "HoTl", "film": "TaRu", "fit": 1}, "method": "One abrupt interface between two stoichiometric slabs in vacuum, at 0 K, with the film strained to the substrate. Indices are on the axes of each space group's standard setting. Each crystal was relaxed beforehand in r²SCAN+rVV10 in VASP. The learned potential PET-MAD ranked its faces and endings, and with D3 chose the arrangement, and but for magnetic metals and some other magnets set the film's thinning and inner displacements and each slab's far face, which DFT holds as they are. r²SCAN+rVV10 in our DFT code (PAW, 480 eV, dipole correction) relaxed up to 6 Å on each side of the interface, and the same atoms of each slab alone, for up to three pairs of endings. The values are those of the pair with the highest work of separation less the cost of its two cuts, which is the potential's less what the bare slabs gain in DFT.", "check_against_measurements": {"summary": "The works were compared with published values for 30 pairs. The 6 pairs of solid elements, whose values rest on estimated surface energies, were 0.27 J/m² off (root mean square), but the 24 of a metal on a carbide, nitride or boride, mostly measured as liquid drops and then raised by 28% (the median by which the solid metals' calculated surface energies exceed their liquids' measured surface tensions), were 1.3 J/m² too high on average, and their differences hardly beat predicting none (1.15 against 1.26 J/m²). The work functions of 41 faces, nearly all of elements, were 0.31 eV off, and 0.11 eV too low on average. Works between other compounds, and the distance, are unchecked. About a fifth of the library was added after this comparison: most of its magnets, ordered alloys and semimetals, every crystal of over 24 atoms, and those with Pr, Nd or a noble gas.", "properties": {"work of separation": {"bar": "missed, with an error in a change of 1.18 J/m², against a bar of 0.45 and 1.44 for predicting no change", "least_change_taken_as_resolved": "1.45 J/m²"}, "contact potential": {"bar": "missed, with an error in a change of 0.41 eV, against a bar of 0.30 and 0.82 for predicting no change", "least_change_taken_as_resolved": "0.45 eV"}}}, "known_limit": "Where our DFT code holds a lanthanide's 4f shell in the core, it uses pslibrary's PAW files with an added f projector. That projector was set by agreement with VASP, so a repeat in VASP isn't wholly independent.", "warnings": ["The 4f electrons of Ho are held in the core, as for a trivalent atom, by pslibrary's PAW files with an added f projector that was set by agreement with VASP.", "Nothing tests how far the two crystals would react in time, or whether this interface could be grown. Other faces, endings or oxygen contents can give very different values."], "substrate": {"formula": "HoTl", "space_group": "Pm-3m", "lattice_lengths_A": [3.731, 3.731, 3.731], "face": "(100)", "cells_in_the_ending": 1, "outer_planes_before_relaxing": "Ho, Tl at 1.9 Å", "on_the_relaxed_bare_face": "each element's outermost atom lies at a depth of 0.0 Å for Ho and 1.7 Å for Tl", "bare_work_function_eV": 3.51}, "film": {"formula": "TaRu", "space_group": "P4/mmm", "lattice_lengths_A": [3.042, 3.042, 3.378], "face": "(101)", "cells_in_the_ending": 1, "outer_planes_before_relaxing": "TaRu, TaRu at 2.3 Å", "on_the_relaxed_bare_face": "each element's outermost atom lies at a depth of 0.0 Å for Ta and 0.2 Å for Ru", "note": "The lattice lengths are the unstrained crystal's, and the bare levels the strained film's.", "bare_work_function_eV": 4.66}, "fit": "6 cells of TaRu(101) on 6 of HoTl(100), with [1-2-1] along [010], in 83.5 Å² and 120 atoms; the film is strained by +3.7% and −2.9% in the plane and −0.3% along its normal", "values": {"work_of_separation_J_per_m2": 3.26, "shortest_distance_across_A": 2.62, "contact_potential_eV": 1.14}, "standard_errors": {}, "definitions": {"work_of_separation_J_per_m2": "The energy to part the interface into two relaxed slabs, with the film still strained.", "shortest_distance_across_A": "The shortest distance between an atom of the substrate and one of the film.", "contact_potential_eV": "The film's work function less the substrate's, on the bare faces that join."}, "search": ["the learned potential PET-MAD, with D3's dispersion, relaxed 32 placings of 2 pairs of endings, and has a work of separation of 3.43 J/m² for this one", "HoTl ends, before relaxing and in one cell of its face, in Ho, Tl at 1.9 Å", "TaRu ends, before relaxing and in one cell of its face, in TaRu, TaRu at 2.3 Å", "the potential has no spin, and was given Y in place of Ho"], "other_endings": ["in the same DFT with HoTl ending in Tl, Ho at 1.9 Å, which ranks 1.02 J/m² behind: contact potential +0.56 eV and work of separation 2.23 J/m², with a bare work function of 4.09 eV for HoTl and Ta–Tl nearest across (its joined cell's furthest atom, of Ho, moved 2.07 Å; less sure, for a rearranged joined cell and the start of a reaction or of mixing)"], "bonding": "shortest distance across 2.62 Å (Ru–Ho, the film's atom first); contacts within 1.17 times their covalent radii and 0.7 Å of both atoms' shortest: Ru–Ho 10.8 per nm² at 2.62–3.58 Å, Ta–Ho 9.6 per nm² at 2.91–3.55 Å", "structure": {"cell_A": [[7.462, 0.0, 0.0], [0.0, 11.193, 0.0], [0.0, 0.0, 40.32]], "symbols": "Tl Ho Tl Ho Tl Ho Tl Ho Tl Ho Tl Ho Tl Ho Tl Ho Tl Ho Tl Ho Tl Ho Tl Ho Tl Ho Tl Ho Tl Ho Tl Ho Tl Ho Tl Ho Tl Ho Tl Ho Tl Ho Tl Ho Tl Ho Tl Ho Ta Ru Ta Ru Ta Ru Ta Ru Ta Ru Ta Ru Ta Ru Ta Ru Ta Ru Ta Ru Ta Ru Ta Ru Ta Ru Ta Ru Ta Ru Ta Ru Ta Ru Ta Ru Ta Ru Ta Ru Ta Ru Ta Ru Ta Ru Ta Ru Ta Ru Ta Ru Ta Ru Ta Ru Ta Ru Ta Ru Ta Ru Ta Ru Ta Ru Ta Ru Ta Ru Ta Ru", "substrate_atoms": 48, "positions_from_the_learned_potential_A": [[1.87, 1.86, 6.66], [0.0, 11.19, 8.4], [1.87, 1.87, 10.25], [0.0, 0.0, 12.19], [1.87, 1.87, 14.06], [7.46, 11.19, 15.98], [2.02, 1.83, 17.89], [7.46, 11.19, 19.62], [1.87, 5.59, 6.66], [0.0, 3.73, 8.4], [1.87, 5.6, 10.25], [0.0, 3.73, 12.19], [1.87, 5.6, 14.06], [7.43, 3.7, 16.0], [1.71, 5.57, 17.97], [0.3, 3.46, 19.99], [1.87, 9.32, 6.66], [0.0, 7.46, 8.4], [1.87, 9.33, 10.25], [0.0, 7.46, 12.19], [1.87, 9.33, 14.06], [0.02, 7.49, 16.0], [1.91, 9.32, 17.9], [7.17, 7.72, 19.99], [5.6, 1.86, 6.66], [3.73, 11.19, 8.4], [5.6, 1.87, 10.25], [3.73, 0.0, 12.19], [5.6, 1.87, 14.06], [3.73, 11.19, 15.93], [5.55, 1.87, 17.89], [3.73, 11.18, 20.06], [5.6, 5.59, 6.66], [3.73, 3.73, 8.4], [5.6, 5.6, 10.25], [3.73, 3.73, 12.19], [5.6, 5.6, 14.06], [3.71, 3.78, 16.01], [5.76, 5.62, 17.97], [4.0, 3.9, 19.82], [5.6, 9.32, 6.66], [3.73, 7.46, 8.4], [5.6, 9.33, 10.25], [3.73, 7.46, 12.19], [5.6, 9.33, 14.06], [3.74, 7.4, 16.0], [5.44, 9.35, 17.9], [3.47, 7.27, 19.82], [0.1, 8.28, 33.66], [0.1, 11.06, 33.44], [6.32, 10.14, 31.41], [1.34, 9.19, 31.39], [0.06, 8.31, 29.13], [0.06, 11.11, 29.13], [6.26, 10.23, 26.91], [1.26, 9.29, 26.9], [0.03, 8.39, 24.61], [7.46, 11.18, 24.6], [6.21, 10.22, 22.31], [1.24, 9.29, 22.39], [0.1, 2.68, 33.66], [0.1, 5.47, 33.44], [6.32, 4.54, 31.41], [1.34, 3.6, 31.39], [0.06, 2.71, 29.13], [0.06, 5.51, 29.13], [6.24, 4.63, 26.91], [1.25, 3.7, 26.89], [7.43, 2.78, 24.61], [0.0, 5.58, 24.66], [6.16, 4.73, 22.31], [1.27, 3.72, 22.58], [2.59, 10.14, 33.66], [2.59, 1.73, 33.44], [1.34, 0.81, 31.41], [3.83, 11.06, 31.39], [2.55, 10.17, 29.13], [2.55, 1.78, 29.13], [1.24, 0.89, 26.91], [3.75, 11.16, 26.9], [2.45, 10.24, 24.68], [2.46, 1.85, 24.74], [1.26, 0.94, 22.31], [3.73, 11.18, 22.7], [2.59, 4.55, 33.66], [2.59, 7.33, 33.44], [1.34, 6.41, 31.41], [3.83, 5.46, 31.39], [2.55, 4.58, 29.13], [2.55, 7.37, 29.13], [1.25, 6.49, 26.91], [3.74, 5.57, 26.89], [2.49, 4.65, 24.66], [2.47, 7.45, 24.67], [1.31, 6.44, 22.3], [3.73, 5.58, 22.51], [5.07, 0.81, 33.66], [5.07, 3.6, 33.44], [3.83, 2.68, 31.41], [6.31, 1.73, 31.39], [5.03, 0.84, 29.13], [5.03, 3.64, 29.13], [3.75, 2.76, 26.92], [6.23, 1.84, 26.9], [5.02, 0.92, 24.68], [4.99, 3.72, 24.67], [3.72, 2.7, 22.49], [6.23, 1.88, 22.39], [5.07, 6.41, 33.66], [5.07, 9.2, 33.44], [3.83, 8.27, 31.41], [6.31, 7.33, 31.39], [5.03, 6.44, 29.13], [5.03, 9.24, 29.13], [3.75, 8.36, 26.92], [6.24, 7.43, 26.89], [4.97, 6.51, 24.66], [5.0, 9.31, 24.74], [3.75, 8.46, 22.5], [6.2, 7.44, 22.59]], "relaxed_positions_A": [[1.87, 1.86, 6.66], [0.0, 11.19, 8.4], [1.87, 1.87, 10.25], [0.0, 0.0, 12.19], [1.87, 1.87, 14.06], [7.47, 11.19, 16.01], [1.98, 1.85, 17.85], [7.45, 11.2, 19.61], [1.87, 5.59, 6.66], [0.0, 3.73, 8.4], [1.87, 5.6, 10.25], [0.0, 3.73, 12.19], [1.87, 5.6, 14.06], [7.46, 3.74, 16.01], [1.68, 5.65, 18.05], [0.23, 3.42, 19.95], [1.87, 9.32, 6.66], [0.0, 7.46, 8.4], [1.87, 9.33, 10.25], [0.0, 7.46, 12.19], [1.87, 9.33, 14.06], [0.01, 7.46, 16.01], [1.93, 9.27, 17.9], [7.26, 7.79, 19.96], [5.6, 1.86, 6.66], [3.73, 11.19, 8.4], [5.6, 1.87, 10.25], [3.73, 0.0, 12.19], [5.6, 1.87, 14.06], [3.74, 11.19, 15.96], [5.54, 1.93, 17.89], [3.72, 11.22, 19.96], [5.6, 5.59, 6.66], [3.73, 3.73, 8.4], [5.6, 5.6, 10.25], [3.73, 3.73, 12.19], [5.6, 5.6, 14.06], [3.71, 3.82, 16.04], [5.8, 5.55, 18.04], [3.81, 3.93, 19.81], [5.6, 9.32, 6.66], [3.73, 7.46, 8.4], [5.6, 9.33, 10.25], [3.73, 7.46, 12.19], [5.6, 9.33, 14.06], [3.76, 7.38, 16.03], [5.49, 9.35, 17.86], [3.71, 7.27, 19.8], [0.41, 7.91, 33.67], [0.41, 10.69, 33.46], [6.63, 9.77, 31.42], [1.65, 8.82, 31.4], [0.37, 7.94, 29.15], [0.37, 10.74, 29.15], [6.22, 10.19, 26.95], [1.25, 9.31, 26.73], [-0.01, 8.4, 24.57], [7.44, 11.19, 24.54], [6.16, 10.21, 22.24], [1.2, 9.3, 22.39], [0.41, 2.31, 33.67], [0.41, 5.1, 33.46], [6.63, 4.17, 31.42], [1.65, 3.23, 31.4], [0.37, 2.34, 29.15], [0.37, 5.14, 29.15], [6.23, 4.6, 26.95], [1.25, 3.7, 26.73], [7.44, 2.79, 24.58], [-0.02, 5.59, 24.59], [6.13, 4.75, 22.26], [1.24, 3.75, 22.5], [2.9, 9.77, 33.67], [2.9, 1.37, 33.46], [1.65, 0.44, 31.42], [4.14, 10.69, 31.4], [2.86, 9.8, 29.15], [2.86, 1.41, 29.15], [1.24, 0.87, 26.95], [3.74, 11.18, 26.73], [2.44, 10.26, 24.63], [2.46, 1.86, 24.63], [1.25, 0.97, 22.25], [3.71, 11.19, 22.58], [2.9, 4.18, 33.67], [2.9, 6.96, 33.46], [1.65, 6.04, 31.42], [4.14, 5.09, 31.4], [2.86, 4.21, 29.15], [2.86, 7.01, 29.15], [1.24, 6.46, 26.95], [3.75, 5.58, 26.74], [2.47, 4.67, 24.64], [2.45, 7.45, 24.6], [1.3, 6.44, 22.27], [3.72, 5.59, 22.48], [5.39, 0.45, 33.67], [5.39, 3.23, 33.46], [4.14, 2.31, 31.42], [6.63, 1.36, 31.4], [5.35, 0.48, 29.15], [5.35, 3.27, 29.15], [3.74, 2.74, 26.96], [6.24, 1.85, 26.72], [4.99, 0.93, 24.63], [4.97, 3.74, 24.6], [3.71, 2.7, 22.44], [6.22, 1.89, 22.38], [5.39, 6.04, 33.67], [5.39, 8.83, 33.46], [4.14, 7.9, 31.42], [6.63, 6.96, 31.4], [5.35, 6.07, 29.15], [5.35, 8.87, 29.15], [3.73, 8.33, 26.96], [6.24, 7.45, 26.73], [4.96, 6.52, 24.63], [4.96, 9.32, 24.63], [3.69, 8.48, 22.44], [6.19, 7.43, 22.49]], "largest_force_eV_per_A": 0.077}, "run_times": ["structure search with the learned potential PET-MAD and D3 (120 atoms): 166 s on 16 vCPUs (AMD EPYC).", "r²SCAN+rVV10 relaxation of a slab in our DFT code, 4 runs (48 to 120 atoms): 88 to 432 s each on 16 vCPUs (AMD EPYC, Intel Xeon).", "r²SCAN+rVV10 single point of a slab in our DFT code, 5 runs (48 to 120 atoms): 46 to 515 s each on 16 vCPUs (AMD EPYC, Intel Xeon).", "r²SCAN+rVV10 relaxation of a slab in our DFT code (120 atoms): 2,708 s on 16 vCPUs (AMD EPYC)."]}